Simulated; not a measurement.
{"formula": "Hg2Cd2ZnSe5", "space_group": "I-4m2", "property": "point defect", "of": {"defect": "Cd vacancy"}, "method": {"name": "HSE06 supercell at one k-point, with the atoms held where r²SCAN+rVV10 left them after a search in PBEsol, and corrected for its size", "program": "VASP 6.6.1, with our DFT code for the band gap and the permittivities, and pydefect 0.10.1 for the correction"}, "notes": ["Charges from +4 to −2 were calculated, in a supercell of 50 atoms whose images lie 9.5 Å apart. There, at one mean-value k-point, away from Γ, VASP relaxed 32 defect structures with PBEsol, and then, with r²SCAN+rVV10, the best at each charge that the defect held. A relaxation stops, often at its first step in the second functional, once it is predicted to gain under 4 meV more in the first or 8 meV in the second, and that gain is counted. One that runs out of steps may have up to 50 meV left. The size correction (after Kumagai and Oba) uses a static permittivity taken as 12.3 to 15.5 by axis. In our DFT code's perturbation theory with r²SCAN a polar vibration is too near zero in frequency to fix the permittivity, and that vibration is taken as real and very soft. That functional gives this crystal a direct gap of only 0.32 eV, so the permittivity is a rough one, from a coarse k-mesh that avoids the points of high symmetry.", "At a charge of 0 or above, the vacancy's holes can bond the anions around it in many ways. So further starting structures brought those anions together, or moved one towards the empty site. The most promising new structures, if any, were also relaxed in r²SCAN+rVV10, and count where it finds them clearly lower. A still lower one isn't ruled out.", "Only the nearest neighbours are listed, so longer bonds may be left out."], "caution": "The crystal's structure or ground state is in some doubt; see the notes after the results.", "values": {"host_band_gap_eV": 0.78, "stable_charges": [2, 0, -2], "transition_levels": [{"charges": "+2/0", "above_valence_band_eV": 0.38, "below_conduction_band_eV": 0.4}, {"charges": "0/-2", "above_valence_band_eV": 0.46, "below_conduction_band_eV": 0.33}]}, "structure": {"cell": {"a": 4.239, "c": 30.427}, "sites": [["Hg", "4e", 0, 0, 0.1977], ["Cd", "4e", 0, 0, 0.406], ["Zn", "2a", 0, 0, 0], ["Se", "2c", 0, 0.5, 0.25], ["Se", "4f", 0, 0.5, 0.0424], ["Se", "4f", 0, 0.5, 0.6452]], "relaxed_in": "r²SCAN+rVV10", "starting_structure": "a calculated one, made by putting other elements into a structure from the Materials Project or the Crystallography Open Database and relaxing it with the learned potential PET-OMat"}, "ground_state": {"method": "r²SCAN+rVV10", "program": "our DFT code", "energy_above_hull_meV_per_atom": 23, "magnetic_order": "none"}, "notes_on_the_results": {"notes": ["VASP then ran HSE06 on six of the defect's structures and on the perfect cell, with the atoms held. Those are the states that were stable in r²SCAN or might become so, and the hybrid hasn't tested any other charge. The valence-band top is the perfect cell's highest level, moved by r²SCAN's step from its k-point to the true top, and the gap of 0.8 eV is HSE06's by our DFT code. These values leave out spin–orbit coupling, which narrows the ground state's gap by 0.09 eV.", "As the Fermi level rises through the gap, the defect's charge goes from +2 to 0, then −2. (+2/0) lies 0.38 eV above the valence-band top and 0.40 eV below the conduction-band bottom. It takes more than one electron at once (negative U), and there the charge +1 lies 0.39 eV higher by a hydrogen-like estimate. (0/−2) lies 0.46 eV above the valence-band top and 0.33 eV below the conduction-band bottom. It takes more than one electron at once (negative U), and there the charge −1 lies 0.26 eV higher.", "Counting from the valence-band top, the study from r²SCAN+rVV10's energies, in the same gap, has (+2/0) at 0.21 eV; (0/−2) at 0.30 eV.", "At a charge of −2, its 4 nearest Se (at first 2.63 Å away) move about 0.3 Å inwards. At a charge of 0, one Se atom nearby moves 1.0 Å towards the site, and then has 1 Se at 2.41 Å, 1 Cd at 2.68 Å and 1 Hg at 2.69 Å, while one other Se atom moves 1.0 Å towards the site. At a charge of +2, one Se atom nearby moves 2.4 Å, into the empty site, and then has 2 Se at 2.39 Å.", "The remaining notes are on the crystal's structure and ground state.", "In r²SCAN+rVV10, a gap as narrow as this crystal's is often half the real one, or less."], "on_the_method": {"known_error": "This sort of defect wasn't checked systematically, but donors' levels deeper than 0.1 eV were 0.3 eV from measured ones on average, and anion vacancies' 0.5 eV."}}, "run_times": {"this_property": ["Our DFT code, r²SCAN single point, 2 runs (10 atoms): 13 s (49 k-points) and 24 s (243 k-points) on 4 vCPUs (AMD EPYC).", "Our DFT code, r²SCAN single point with band energies, 3 runs (10 atoms, 81 k-points): from 18 s (bands at 3 k-points) to 37 s (bands at 60 k-points) on 4 vCPUs (AMD EPYC), summing to 73 s.", "Our DFT code, HSE06 single point (10 atoms, 81 k-points): 80 s on 16 vCPUs (AMD EPYC).", "Our DFT code, r²SCAN single point with band energies (10 atoms, 81 k-points, bands at 4 k-points): 16 s on 4 vCPUs (AMD EPYC).", "Our DFT code, r²SCAN DFPT permittivity and Born charges with their ground state (10 atoms, 25 k-points): 8.1 min on 4 vCPUs (AMD EPYC).", "Our DFT code, r²SCAN DFPT Γ-point phonons with their ground state (10 atoms, 25 k-points): 42 min on 4 vCPUs (AMD EPYC).", "pydefect, finite-size charge corrections, 39 runs: 2 to 5 s each on 4 vCPUs (AMD EPYC), summing to 1.7 min.", "Its runs, timed or not, include those on the perfect crystal, and the semilocal search for the defect's structures."]}}